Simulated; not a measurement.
{"formula": "NdAuSn", "space_group": "P6_3/mmc", "property": "Mössbauer parameters", "of": {"nucleus": "197Au"}, "method": {"name": "r²SCAN", "program": "our DFT code", "known_error": "Those of linear gold(I) were 11 to 38% too small, and those of square-planar gold(III) up to 1.9 mm/s off, most of all where the measured one is near zero."}, "notes": ["Spin–orbit coupling is left out, which can move the gradients at and beside Au and Sn. In our tests it moved some heavy elements' by next to nothing, and Bi's in Bi₂Se₃ by over half.", "The line was fitted to shifts from −1.47 to +2.45 mm/s, so one outside that range may be further off.", "The remaining notes are on the crystal's structure and ground state.", "A real form can lie above another if it is made at high pressure or temperature. DFT can also misrank two forms, as r²SCAN puts rutile above anatase, and hcp Co above bcc.", "Nd is calculated as trivalent, with its 4f electrons held in the core, so their moment and levels are left out. Its PAW file is pslibrary's, regenerated with an added f projector that was set by agreement with VASP.", "The ground state's values with spin–orbit coupling are our DFT code's without it, plus the changes that VASP finds in r²SCAN, since our DFT code can't add it with our PAW files that hold 4f electrons in the core."], "values": {"sites": {"Au": {"isomer_shift_mm_per_s": null, "quadrupole_splitting_mm_per_s": 3.32, "Vzz_1e21_V_per_m2": 31.3, "asymmetry": 0, "Vzz_axis": "along c"}}}, "structure": {"cell": {"a": 4.682, "c": 8.071}, "sites": [["Nd", "2a", 0, 0, 0], ["Au", "2c", "1/3", "2/3", 0.25], ["Sn", "2d", "1/3", "2/3", 0.75]], "relaxed_in": "r²SCAN", "starting_structure": "a calculated one from the Materials Project"}, "ground_state": {"method": "r²SCAN", "program": "our DFT code", "energy_above_hull_meV_per_atom": 75, "magnetic_order_without_4f_moments": "none"}, "notes_on_the_results": {"notes": ["The parameters are for atoms at rest. Velocities are for the γ ray of 77.3 keV. The splitting has the sign of eQVzz, for the ground level's tabulated quadrupole moment Q of +547 mb (Stone, IAEA, INDC(NDS)-0833, 2021).", "At Au the isomer shift comes out as +3.39 mm/s.", "By Löwdin's projections in our DFT code, Au's d orbitals hold 9.63 electrons, and dxy + dx²−y² − (dxz + dyz)/2 − dz² is −0.08, with z along the axis of Vzz. These counts move charge from anions to cations, so they compare only between sites with like neighbours, and to about 0.03 electron. A positive imbalance makes Vzz more positive, but uneven p orbitals, which aren't counted, often outweigh it.", "The isomer shift is against a source in Pt, from the density at the nucleus by a straight line that is fitted to the measured shifts of 12 sites. It misses those by nearly a fifth of their range, so the shift isn't given as a value. Any hyperfine field from the 4f moments of Nd is left out.", "The remaining notes are on the crystal's structure and ground state.", "The crystal lies 75 meV per atom above another structure of this formula, one built by analogy with a form of SmAuSn, in space group F-43m."]}, "run_times": {"this_property": ["Our DFT code, r²SCAN single point with electric field gradients (6 atoms, 3,000 k-points): 76 s on 4 vCPUs (Intel Xeon).", "Our DFT code, r²SCAN single point with electric field gradients on a coarser k-mesh as a check (6 atoms, 1,568 k-points): 32 s on 4 vCPUs (Intel Xeon).", "Our DFT code, r²SCAN single point (6 atoms, 726 k-points): 15 s on 4 vCPUs (AMD EPYC).", "Together these used 8.2 vCPU-minutes."]}}